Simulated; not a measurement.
{"formula": "VRh2Pt", "space_group": "P4/mmm", "property": "Bader charges", "method": {"name": "r²SCAN, with Bader's analysis of the density", "program": "our DFT code", "known_error": "In our tests on over 100 crystals, our DFT code's and VASP's mean charges of an element differed by 0.01 e in the median, and by about 0.3 e at most, in perchlorates, where our DFT code's match a calculation with all the electrons."}, "notes": ["A Bader charge is not an oxidation state: in a salt it's usually smaller, and in an alloy it also counts how the atoms share the space.", "Our own script averages the atoms' charges, and gives any maximum of the density on a bond between two like atoms of a non-metal or metalloid to those atoms.", "Electrons between the atoms, as in an electride, count as an atom's unless the density has a maximum there.", "The values leave out spin–orbit coupling.", "The remaining notes are on the crystal's structure and ground state.", "r²SCAN can give a metal moments that are too large, or that the real one lacks, and can choose the wrong order."], "structure": {"cell": {"a": 3.834, "c": 3.771}, "sites": [["V", "1a", 0, 0, 0], ["Rh", "2e", 0, 0.5, 0.5], ["Pt", "1c", 0.5, 0.5, 0]], "relaxed_in": "r²SCAN", "starting_structure": "a calculated one from the Alexandria database"}, "values": {"mean_charges_e": {"V": 1.34, "Rh": -0.29, "Pt": -0.75}, "mean_basin_volumes_Å3": {"V": 9.1, "Rh": 14.7, "Pt": 17.0}}, "ground_state": {"method": "r²SCAN", "program": "our DFT code", "energy_above_hull_meV_per_atom": 0, "magnetic_order": "antiferromagnetic"}, "run_times": {"this_property": ["Our DFT code, r²SCAN single point with Bader charges (8 atoms, 2,025 k-points, spin-polarised): 36 s on 16 vCPUs (AMD EPYC)."]}}